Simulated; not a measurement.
{"formula": "NdPtSb", "space_group": "P6_3mc", "property": "optical response and colour of a metal", "method": {"name": "r²SCAN", "program": "our DFT code", "known_error": "In our tests on 21 metals, its reflectance near 633 nm missed the measured one by 4 percentage points in the median, but by 19 to 28 in copper, TiN and AuAl₂, and in an earlier test by 38 in VN."}, "notes": ["The spectrum is that of independent particles, without local fields or spin–orbit coupling. The free electrons' damping isn't calculated, but taken as 0.1 eV. The transitions between bands are smeared by 0.1 eV, and their lifetimes, which would smooth peaks and dips, are left out.", "A reflectance is a flat surface's at normal incidence, and the colour is that of its mirror reflection in daylight. They and ε are means over polarisations. The film is free-standing and has that mean ε, and the sunlight is AM1.5G. The sphere is far smaller than the wavelength, and a value for a range is a mean over photon energy. The dip is the lowest clear local minimum from 390 to 750 nm, and its place is only rough.", "The 4f electrons of Nd are held in the core, so every transition from or to them is missing.", "The lowest plasmon is taken as the first energy at which ε₁ rises through zero with an ε₂ under 2, or under 5 if that zero is sharp. The strongest peak of energy loss can lie far higher. Over 8 eV ε₁ often grazes zero, so the plasmon can be many eV wide, and another zero could have counted. Its energy hasn't been tested against measurement.", "The remaining notes are on the crystal's structure and ground state.", "A real form can lie above another if it is made at high pressure or temperature. DFT can also misrank two forms, as r²SCAN puts rutile above anatase, and hcp Co above bcc.", "Nd is calculated as trivalent, with its 4f electrons held in the core, so their moment and levels are left out. Its PAW file is pslibrary's, regenerated with an added f projector that was set by agreement with VASP.", "The ground state's values with spin–orbit coupling are our DFT code's without it, plus the changes that VASP finds in r²SCAN, since our DFT code can't add it with our PAW files that hold 4f electrons in the core."], "values": {"unscreened_plasma_energy_of_free_electrons_eV": 2.18, "least_unscreened_plasma_energy_over_polarisations_eV": 1.58, "polarisation_of_plasmon_and_onset": "across c", "lowest_plasmon_eV": 13.77, "interband_onset_eV": null, "reflectance_percent": {"450 nm": 41, "550 nm": 48, "633 nm": 51, "650 nm": 51}, "permittivity_at_633_nm": {"ε1": 4.2, "ε2": 19}, "dip_in_reflectance": {"wavelength_nm": 410, "reflectance_percent": 37}, "interband_ε2": {"0.5 eV": 22, "0.75 eV": 6.4, "1 eV": 6.6, "1.25 eV": 40, "1.5 eV": 30, "2 eV": 19, "3 eV": 10, "5 eV": 9.8}, "colour_CIELAB": {"L*": 74, "a*": 1, "b*": 8, "C*": 8}, "sunlight_absorbed_by_an_opaque_piece_percent": 50, "daylight_through_a_10_nm_film_percent": 28, "width_of_hyperbolic_range_eV": 0.0, "absorption_of_a_small_sphere_in_water_um2_per_um3": {"400 to 700 nm": 16, "700 to 1350 nm": 3.4}, "mean_interband_ε2_from_800_to_2500_nm": 19}, "structure": {"cell": {"a": 4.536, "c": 8.215}, "sites": [["Nd", "2a", 0, 0, 0], ["Pt", "2b", "1/3", "2/3", 0.2115], ["Sb", "2b", "1/3", "2/3", 0.7597]], "relaxed_in": "r²SCAN", "starting_structure": "a calculated one from the Materials Project"}, "ground_state": {"method": "r²SCAN", "program": "our DFT code", "energy_above_hull_meV_per_atom": 38, "magnetic_order_without_4f_moments": "none"}, "notes_on_the_results": {"notes": ["The free electrons' plasma energy is 2.18 eV (2.4 across c and 1.6 along c). The plasmon is given for light polarised across c, where the crystal conducts best. That polarisation's ε₁ first rises through zero at 0.34 eV, but with an ε₂ of 28 that is too damped to count as a plasmon. The lowest zero that is sharp, or has little loss, is the plasmon at 13.77 eV.", "Up to 8 eV, the mean ε₂ of the transitions between bands has local peaks of 24 at 0.5 eV, 41 at 1.3 eV and 14 at 3.6 eV. For light polarised across c, the ε₂ of the transitions between bands is already over 1 at 0.3 eV, the lowest energy that is looked at, so no onset is given. A clear window, in which it stays under 1 just above the plasmon, is looked for only where the plasmon lies under 5 eV.", "At 633 nm, by axis, ε is 7.6 + 21i across c and −2.5 + 14i along c.", "Between 0.5 and 5 eV, a small sphere of it in water absorbs with its most prominent peak at 4.33 eV, where its cross-section for each volume is 45 μm² per μm³ and ε is 0.00 + 5.7i for the polarisation that absorbs most. The sphere's plasmon needs ε₁ near −3.5 and a small ε₂.", "From 4.93 eV to 6.64 eV, ε₁ is negative for one polarisation and positive for another, and that is the widest of several such stretches. But to count as hyperbolic it has to be larger in size than ε₂ in both, and no such range is 0.05 eV wide. Within that stretch it comes nearest at 6.32 eV, where ε is −1.4 + 7.6i across c and 2.6 + 8.0i along c.", "The remaining notes are on the crystal's structure and ground state.", "The crystal lies 38 meV per atom above another structure of this formula, one built by analogy with a form of GdPtSb, in space group F-43m."]}, "run_times": {"this_property": ["Our DFT code, r²SCAN single point with independent-particle optics (6 atoms, 600 k-points, 62 empty bands): 10 min on 4 vCPUs (AMD EPYC)."]}}